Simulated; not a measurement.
{"material": "amorphous Sr₀.₉Hf₀.₁O₁.₁ on Si", "family": "amorphous insulators on silicon, germanium and other cubic channels", "design": {"channel": "Si", "host": "Sr", "guest": "Hf", "share": 0.1, "nitrogen": 0}, "what": "one periodic stack of amorphous Sr₀.₉Hf₀.₁O₁.₁ and Si(001), with two interfaces", "formula": "Hf5Sr47O73Si88", "method": "A stack is periodic, with two abrupt interfaces on Si(001), and has no native oxide, interlayer, hydrogen or fixed charge. The insulator has just enough extra anions to take the electrons of the faces' cut bonds. The insulator was melted and quenched between the faces by the learned potential PET-MAD, with every mass set to 25 u, under restraints that keep the channel whole, its back bonds free of anions, the anions apart and the film unpolarised. Then r²SCAN relaxed it for up to about eight steps at one k-point, with the channel's inner planes held, and lined up the two sides by the potentials at their atoms. The insulator's edges are medians over 6 cells of the glass alone, which PET-MAD quenched and r²SCAN relaxed. They are from PBE0 with 1/ε∞ of exact exchange, in one snapshot of PET-MAD's zero-point and 300 K vibrations. The channel's edges are HSE06's at r²SCAN's lattice, with the valence edge raised as spin–orbit coupling raises r²SCAN's. The code is our DFT code, but for the channel's lattice and spin–orbit shift and the glass's ε∞, which are VASP's.", "check_against_measurements": {"summary": "This method failed its check, against internal photoemission from one group on 12 channels and photoemission from seven groups on silicon. Between channels, a change in the insulator's conduction edge over the channel's valence edge was 0.68 eV off (root mean square), where 0.5 was allowed and predicting no change gives 0.70. A change of insulator was 0.69 eV off for electrons, against 0.64, and 0.87 for holes, against 0.92. Without silica, both were about twice as far off as predicting no change. Against internal photoemission, the conduction edges of insulators other than silica lay 0.5 eV too low on silicon, on average, and 0.5 eV too high on germanium. Barriers for holes were 0.7 eV too high on average, and Al₂O₃'s and HfO₂'s on silicon 0.9 to 2.3 eV too high. Nine of the alloy channels weren't compared, SiGe among them. The channel's gap, which the barrier for electrons subtracts, is unchecked, as are the density, the permittivity and the bonds.", "properties": {}}, "caveats": ["The potential feels no long-range field, and it sets where the ions near the interface end up, and so the interface's dipole. Melting eight pairs again in r²SCAN moved their mean barriers by up to 0.7 eV, and the standard errors leave that out.", "A stack has a gap if r²SCAN gives it over 0.3 eV at its one k-point. The others are averaged in, and the mean is unsound if they are the majority.", "By our own rule, a cell is partly crystallised if its cations' strongest Bragg peak is over half a perfect crystal's. Glassy ones have 0.15 to 0.4 of it, and some lie between.", "The hybrid's gaps of these glasses can miss those of real films by about 2 eV either way. Silica's is 9.9 eV against a measured 8.9 (Afanas'ev and Stesmans, 2000)."], "this_stack": {"electron_barrier_ev": 1.877, "hole_barrier_ev": 1.354, "r2scan_gap_at_one_k_point_ev": 0.029}, "mean_of_all_stacks": {"electron_barrier_ev": 0.832, "hole_barrier_ev": 2.399, "percent_with_a_gap": 80.0}, "partly_crystallised": false, "strongest_bragg_peak_of_the_cations": 0.3, "mean_atom_of_the_channel_faces": {"bonds_to_insulator_anions": 1.875, "bonds_to_insulator_cations": 0.0, "bonds_along_the_face": 0.125, "share_with_under_four_bonds": 0.0}, "largest_force_left_ev_angstrom": 0.064, "quench_ps": 13.8, "structure_from_learned_potential": {"lattice_angstrom": [[10.88, 0.0, 0.0], [0.0, 10.88, 0.0], [0.0, 0.0, 34.519]], "sites_fractional": [["Si", 0.0173, 0.0199, 0.395], ["Si", 0.24, 0.2207, 0.3944], ["Si", 0.028, 0.5135, 0.3983], ["Si", 0.2264, 0.7403, 0.3975], ["Si", 0.526, 0.0046, 0.3934], ["Si", 0.7203, 0.2369, 0.3949], ["Si", 0.5066, 0.5265, 0.397], ["Si", 0.731, 0.7266, 0.3984], ["Si", 0.1331, 0.3735, 0.357], ["Si", 0.3771, 0.1124, 0.3551], ["Si", 0.1194, 0.8747, 0.3557], ["Si", 0.3709, 0.6344, 0.3566], ["Si", 0.6135, 0.3789, 0.3567], ["Si", 0.8737, 0.1316, 0.357], ["Si", 0.6354, 0.8686, 0.3544], ["Si", 0.8768, 0.6184, 0.3598], ["Si", 0.001, 0.2539, 0.3166], ["Si", 0.2479, 0.9948, 0.3153], ["Si", 0.9948, 0.7469, 0.3169], ["Si", 0.253, 0.5014, 0.3163], ["Si", 0.4963, 0.2484, 0.316], ["Si", 0.7546, 0.0018, 0.3157], ["Si", 0.4998, 0.7518, 0.3156], ["Si", 0.7494, 0.4986, 0.3174], ["Si", 0.125, 0.125, 0.2758], ["Si", 0.375, 0.375, 0.2758], ["Si", 0.125, 0.625, 0.2758], ["Si", 0.375, 0.875, 0.2758], ["Si", 0.625, 0.125, 0.2758], ["Si", 0.875, 0.375, 0.2758], ["Si", 0.625, 0.625, 0.2758], ["Si", 0.875, 0.875, 0.2758], ["Si", 0.0, 0.0, 0.2364], ["Si", 0.25, 0.25, 0.2364], ["Si", 0.0, 0.5, 0.2364], ["Si", 0.25, 0.75, 0.2364], ["Si", 0.5, 0.0, 0.2364], ["Si", 0.75, 0.25, 0.2364], ["Si", 0.5, 0.5, 0.2364], ["Si", 0.75, 0.75, 0.2364], ["Si", 0.125, 0.375, 0.197], ["Si", 0.375, 0.125, 0.197], ["Si", 0.125, 0.875, 0.197], ["Si", 0.375, 0.625, 0.197], ["Si", 0.625, 0.375, 0.197], ["Si", 0.875, 0.125, 0.197], ["Si", 0.625, 0.875, 0.197], ["Si", 0.875, 0.625, 0.197], ["Si", 0.0, 0.25, 0.1576], ["Si", 0.25, 0.0, 0.1576], ["Si", 0.0, 0.75, 0.1576], ["Si", 0.25, 0.5, 0.1576], ["Si", 0.5, 0.25, 0.1576], ["Si", 0.75, 0.0, 0.1576], ["Si", 0.5, 0.75, 0.1576], ["Si", 0.75, 0.5, 0.1576], ["Si", 0.125, 0.125, 0.1182], ["Si", 0.375, 0.375, 0.1182], ["Si", 0.125, 0.625, 0.1182], ["Si", 0.375, 0.875, 0.1182], ["Si", 0.625, 0.125, 0.1182], ["Si", 0.875, 0.375, 0.1182], ["Si", 0.625, 0.625, 0.1182], ["Si", 0.875, 0.875, 0.1182], ["Si", 0.9987, 0.0015, 0.0777], ["Si", 0.252, 0.2508, 0.077], ["Si", 0.9984, 0.5016, 0.0795], ["Si", 0.2471, 0.7561, 0.079], ["Si", 0.5023, 0.9996, 0.0788], ["Si", 0.7453, 0.2556, 0.0803], ["Si", 0.4998, 0.5004, 0.0778], ["Si", 0.7487, 0.7535, 0.0768], ["Si", 0.1224, 0.38, 0.0394], ["Si", 0.3904, 0.131, 0.0383], ["Si", 0.1294, 0.8842, 0.037], ["Si", 0.376, 0.6337, 0.0409], ["Si", 0.6297, 0.379, 0.0379], ["Si", 0.8651, 0.1293, 0.0419], ["Si", 0.628, 0.8846, 0.0363], ["Si", 0.8766, 0.6255, 0.0389], ["Si", 0.9718, 0.2676, 0.0033], ["Si", 0.2857, 0.9919, 0.9981], ["Si", 0.0179, 0.7346, 0.0002], ["Si", 0.2332, 0.5289, 0.0023], ["Si", 0.5517, 0.2192, 0.9981], ["Si", 0.7181, 0.0498, 0.9975], ["Si", 0.4833, 0.7706, 0.9991], ["Si", 0.7726, 0.4848, 0.9968], ["Sr", 0.1901, 0.0241, 0.8445], ["Sr", 0.876, 0.0905, 0.7901], ["O", 0.571, 0.0573, 0.7767], ["O", 0.4506, 0.131, 0.5165], ["O", 0.7689, 0.9632, 0.8358], ["O", 0.5856, 0.9233, 0.8932], ["O", 0.3943, 0.9589, 0.8447], ["Sr", 0.2402, 0.4792, 0.6327], ["O", 0.0656, 0.9699, 0.7879], ["O", 0.3611, 0.5065, 0.6907], ["Sr", 0.3745, 0.8259, 0.9045], ["Sr", 0.0399, 0.9899, 0.9373], ["O", 0.215, 0.257, 0.6101], ["O", 0.0263, 0.1937, 0.9679], ["Sr", 0.4439, 0.2166, 0.7349], ["O", 0.2109, 0.9585, 0.7142], ["O", 0.837, 0.2925, 0.8317], ["O", 0.2972, 0.4729, 0.965], ["O", 0.1287, 0.1201, 0.4069], ["Sr", 0.3172, 0.0015, 0.4724], ["O", 0.5684, 0.6479, 0.534], ["Hf", 0.5808, 0.9676, 0.8329], ["O", 0.3768, 0.874, 0.9873], ["O", 0.7055, 0.5067, 0.7627], ["O", 0.8483, 0.7905, 0.7536], ["O", 0.5613, 0.7967, 0.8029], ["Sr", 0.9622, 0.9431, 0.6825], ["O", 0.5067, 0.7856, 0.7009], ["O", 0.2985, 0.1064, 0.7775], ["Sr", 0.1214, 0.6358, 0.9091], ["Sr", 0.2196, 0.444, 0.7467], ["O", 0.755, 0.7791, 0.4415], ["O", 0.928, 0.2886, 0.5123], ["O", 0.4989, 0.1977, 0.6707], ["Sr", 0.7529, 1.0, 0.4544], ["O", 0.6091, 0.5129, 0.8632], ["Sr", 0.0752, 0.7588, 0.754], ["O", 0.742, 0.2787, 0.4393], ["O", 0.0823, 0.2547, 0.7825], ["O", 0.5765, 0.1595, 0.8551], ["Sr", 0.7741, 0.1259, 0.8866], ["O", 0.6923, 0.5721, 0.624], ["O", 0.1282, 0.0123, 0.5093], ["O", 0.8415, 0.3957, 0.6754], ["O", 0.4406, 0.4832, 0.5889], ["Sr", 0.8118, 0.4424, 0.4809], ["O", 0.6213, 0.6225, 0.4081], ["Sr", 0.6389, 0.3647, 0.8147], ["Sr", 0.6699, 0.1221, 0.6377], ["O", 0.7443, 0.9284, 0.6662], ["O", 0.2672, 0.2113, 0.8789], ["O", 0.0812, 0.992, 0.626], ["Sr", 0.5325, 0.7318, 0.4701], ["O", 0.8076, 0.4835, 0.5563], ["Sr", 0.0707, 0.1233, 0.5722], ["Sr", 0.0688, 0.8186, 0.483], ["O", 0.2957, 0.6835, 0.7664], ["Sr", 0.3481, 0.6832, 0.5555], ["Sr", 0.8939, 0.3653, 0.7532], ["Hf", 0.1415, 0.1105, 0.7465], ["O", 0.6607, 0.3327, 0.602], ["O", 0.9853, 0.0775, 0.8754], ["Hf", 0.8313, 0.4306, 0.6177], ["O", 0.9574, 0.7861, 0.9615], ["O", 0.422, 0.4063, 0.7843], ["O", 0.2645, 0.7936, 0.4396], ["Sr", 0.6058, 0.7918, 0.6364], ["Sr", 0.5085, 0.2847, 0.4634], ["O", 0.8641, 0.6909, 0.874], ["Sr", 0.0837, 0.2104, 0.4755], ["Sr", 0.0409, 0.4544, 0.5481], ["O", 0.7737, 0.0148, 0.9556], ["O", 0.7262, 0.5361, 0.9561], ["Sr", 0.5363, 0.4161, 0.6526], ["O", 0.8992, 0.2544, 0.6039], ["O", 0.0025, 0.4554, 0.4406], ["Sr", 0.4206, 0.6106, 0.8273], ["Sr", 0.4989, 0.5929, 0.7388], ["O", 0.0186, 0.5339, 0.7466], ["Sr", 0.0245, 0.2553, 0.6628], ["Hf", 0.5338, 0.9898, 0.5404], ["Sr", 0.3682, 0.2934, 0.5582], ["O", 0.1492, 0.6439, 0.5202], ["O", 0.5148, 0.2652, 0.9553], ["Sr", 0.0498, 0.2873, 0.8497], ["O", 0.8733, 0.374, 0.9892], ["O", 0.1282, 0.6332, 0.9882], ["Sr", 0.3755, 0.8983, 0.7677], ["O", 0.5303, 0.7159, 0.9589], ["O", 0.0472, 0.7387, 0.6821], ["Sr", 0.8711, 0.6144, 0.702], ["O", 0.0043, 0.5104, 0.6169], ["O", 0.256, 0.0517, 0.9568], ["O", 0.9654, 0.9726, 0.4359], ["O", 0.2949, 0.2552, 0.4365], ["Sr", 0.2929, 0.093, 0.6528], ["O", 0.7017, 0.012, 0.5208], ["O", 0.6185, 0.1236, 0.4046], ["O", 0.4497, 0.4975, 0.4395], ["Sr", 0.1884, 0.3026, 0.935], ["Sr", 0.6683, 0.9013, 0.7322], ["Sr", 0.9626, 0.8641, 0.8475], ["Sr", 0.7502, 0.6801, 0.807], ["Sr", 0.06, 0.7527, 0.6134], ["O", 0.5367, 0.9852, 0.5973], ["Sr", 0.7581, 0.228, 0.547], ["O", 0.2111, 0.3511, 0.5156], ["O", 0.3401, 0.6217, 0.8895], ["Sr", 0.8261, 0.4862, 0.8913], ["Sr", 0.285, 0.7477, 0.6854], ["Sr", 0.2291, 0.5039, 0.4678], ["Sr", 0.3894, 0.2274, 0.8243], ["Hf", 0.6164, 0.5006, 0.5631], ["O", 0.5085, 0.947, 0.4362], ["O", 0.6004, 0.3778, 0.5192], ["O", 0.0426, 0.4339, 0.9008], ["O", 0.4285, 0.864, 0.517], ["Sr", 0.4487, 0.1066, 0.9097], ["O", 0.2143, 0.2318, 0.7064], ["O", 0.1475, 0.853, 0.89], ["O", 0.1276, 0.6271, 0.4095], ["Sr", 0.7328, 0.7905, 0.9268], ["O", 0.9597, 0.1324, 0.7219], ["O", 0.2645, 0.7007, 0.618], ["Sr", 0.4963, 0.5076, 0.9264]]}, "structure_after_r2scan": {"lattice_angstrom": [[10.88, 0.0, 0.0], [0.0, 10.88, 0.0], [0.0, 0.0, 34.519]], "sites_fractional": [["Si", 0.0195, 0.0193, 0.3945], ["Si", 0.2391, 0.2227, 0.3931], ["Si", 0.026, 0.5132, 0.3967], ["Si", 0.2252, 0.7383, 0.3964], ["Si", 0.5256, 0.0007, 0.3923], ["Si", 0.7182, 0.2342, 0.3941], ["Si", 0.5101, 0.5255, 0.3966], ["Si", 0.7327, 0.7278, 0.3963], ["Si", 0.1315, 0.3732, 0.3554], ["Si", 0.3769, 0.112, 0.3545], ["Si", 0.1197, 0.8742, 0.3545], ["Si", 0.3719, 0.6326, 0.3563], ["Si", 0.6142, 0.3782, 0.3557], ["Si", 0.8741, 0.1308, 0.3565], ["Si", 0.6346, 0.8673, 0.3525], ["Si", 0.8772, 0.6188, 0.3578], ["Si", 0.0005, 0.2526, 0.3162], ["Si", 0.2477, 0.9951, 0.3151], ["Si", 0.9955, 0.747, 0.3162], ["Si", 0.2527, 0.5014, 0.3161], ["Si", 0.4963, 0.2475, 0.3159], ["Si", 0.7547, 0.0021, 0.3156], ["Si", 0.499, 0.7499, 0.3152], ["Si", 0.7489, 0.4984, 0.3169], ["Si", 0.125, 0.125, 0.2758], ["Si", 0.375, 0.375, 0.2758], ["Si", 0.125, 0.625, 0.2758], ["Si", 0.375, 0.875, 0.2758], ["Si", 0.625, 0.125, 0.2758], ["Si", 0.875, 0.375, 0.2758], ["Si", 0.625, 0.625, 0.2758], ["Si", 0.875, 0.875, 0.2758], ["Si", 0.0, 0.0, 0.2364], ["Si", 0.25, 0.25, 0.2364], ["Si", 0.0, 0.5, 0.2364], ["Si", 0.25, 0.75, 0.2364], ["Si", 0.5, 0.0, 0.2364], ["Si", 0.75, 0.25, 0.2364], ["Si", 0.5, 0.5, 0.2364], ["Si", 0.75, 0.75, 0.2364], ["Si", 0.125, 0.375, 0.197], ["Si", 0.375, 0.125, 0.197], ["Si", 0.125, 0.875, 0.197], ["Si", 0.375, 0.625, 0.197], ["Si", 0.625, 0.375, 0.197], ["Si", 0.875, 0.125, 0.197], ["Si", 0.625, 0.875, 0.197], ["Si", 0.875, 0.625, 0.197], ["Si", 0.0, 0.25, 0.1576], ["Si", 0.25, 0.0, 0.1576], ["Si", 0.0, 0.75, 0.1576], ["Si", 0.25, 0.5, 0.1576], ["Si", 0.5, 0.25, 0.1576], ["Si", 0.75, 0.0, 0.1576], ["Si", 0.5, 0.75, 0.1576], ["Si", 0.75, 0.5, 0.1576], ["Si", 0.125, 0.125, 0.1182], ["Si", 0.375, 0.375, 0.1182], ["Si", 0.125, 0.625, 0.1182], ["Si", 0.375, 0.875, 0.1182], ["Si", 0.625, 0.125, 0.1182], ["Si", 0.875, 0.375, 0.1182], ["Si", 0.625, 0.625, 0.1182], ["Si", 0.875, 0.875, 0.1182], ["Si", 0.9986, 0.001, 0.0775], ["Si", 0.2515, 0.2501, 0.0771], ["Si", 0.9997, 0.4993, 0.0796], ["Si", 0.2471, 0.7544, 0.0788], ["Si", 0.5022, 0.9986, 0.079], ["Si", 0.7461, 0.2546, 0.0803], ["Si", 0.4991, 0.4997, 0.0777], ["Si", 0.7489, 0.7525, 0.0773], ["Si", 0.1205, 0.3755, 0.039], ["Si", 0.389, 0.1299, 0.0387], ["Si", 0.128, 0.8808, 0.037], ["Si", 0.3725, 0.6286, 0.0403], ["Si", 0.6277, 0.3761, 0.0381], ["Si", 0.8619, 0.1251, 0.0413], ["Si", 0.6267, 0.881, 0.0367], ["Si", 0.8754, 0.6227, 0.0401], ["Si", 0.9673, 0.2649, 0.0025], ["Si", 0.2859, 0.9877, 0.9993], ["Si", 0.0141, 0.7305, 0.0004], ["Si", 0.2278, 0.5252, 0.0011], ["Si", 0.5501, 0.2156, 0.9986], ["Si", 0.7105, 0.0465, 0.9978], ["Si", 0.4817, 0.7662, 0.9996], ["Si", 0.7718, 0.483, 0.9982], ["Sr", 0.213, 0.9899, 0.8452], ["Sr", 0.8504, 0.0402, 0.7856], ["O", 0.5977, 0.022, 0.7736], ["O", 0.4598, 0.1128, 0.5172], ["O", 0.7547, 0.9235, 0.838], ["O", 0.572, 0.9187, 0.8927], ["O", 0.395, 0.8706, 0.8372], ["Sr", 0.2414, 0.462, 0.6322], ["O", 0.0699, 0.9651, 0.7922], ["O", 0.3655, 0.497, 0.6878], ["Sr", 0.3737, 0.8067, 0.9081], ["Sr", 0.0429, 0.9787, 0.9396], ["O", 0.2294, 0.2405, 0.6108], ["O", 0.0197, 0.1883, 0.9672], ["Sr", 0.4727, 0.1849, 0.7416], ["O", 0.213, 0.9453, 0.7184], ["O", 0.8334, 0.2425, 0.8214], ["O", 0.288, 0.4694, 0.963], ["O", 0.1284, 0.1223, 0.4045], ["Sr", 0.3263, 0.9797, 0.476], ["O", 0.5822, 0.6323, 0.5355], ["Hf", 0.5697, 0.9445, 0.8309], ["O", 0.3774, 0.8713, 0.9876], ["O", 0.7257, 0.4932, 0.7628], ["O", 0.8655, 0.7843, 0.756], ["O", 0.5748, 0.7656, 0.7936], ["Sr", 0.973, 0.9234, 0.69], ["O", 0.5111, 0.7631, 0.6968], ["O", 0.3175, 0.0821, 0.7818], ["Sr", 0.125, 0.6128, 0.9078], ["Sr", 0.2336, 0.4307, 0.7448], ["O", 0.7617, 0.7807, 0.4389], ["O", 0.9341, 0.2707, 0.5088], ["O", 0.5067, 0.179, 0.6746], ["Sr", 0.7592, 0.0028, 0.4548], ["O", 0.6209, 0.4976, 0.8646], ["Sr", 0.0888, 0.7413, 0.7573], ["O", 0.7357, 0.2726, 0.4386], ["O", 0.1309, 0.2552, 0.7887], ["O", 0.5443, 0.1323, 0.8479], ["Sr", 0.757, 0.0949, 0.8848], ["O", 0.6975, 0.552, 0.6219], ["O", 0.1357, 0.9917, 0.5114], ["O", 0.8574, 0.3775, 0.6753], ["O", 0.4477, 0.4669, 0.589], ["Sr", 0.8146, 0.4278, 0.4829], ["O", 0.6241, 0.6234, 0.4054], ["Sr", 0.6403, 0.3494, 0.8148], ["Sr", 0.6751, 0.101, 0.6414], ["O", 0.758, 0.9065, 0.6664], ["O", 0.2586, 0.1783, 0.8812], ["O", 0.0791, 0.9998, 0.6338], ["Sr", 0.554, 0.717, 0.4734], ["O", 0.8159, 0.4638, 0.5553], ["Sr", 0.0857, 0.1065, 0.576], ["Sr", 0.0696, 0.8023, 0.4844], ["O", 0.3059, 0.6621, 0.7629], ["Sr", 0.3522, 0.6641, 0.556], ["Sr", 0.914, 0.3397, 0.759], ["Hf", 0.1527, 0.0987, 0.7527], ["O", 0.6719, 0.3108, 0.6037], ["O", 0.9681, 0.0492, 0.8798], ["Hf", 0.8432, 0.4161, 0.6189], ["O", 0.9459, 0.7834, 0.9631], ["O", 0.4429, 0.3877, 0.7785], ["O", 0.2587, 0.7938, 0.4381], ["Sr", 0.6171, 0.7721, 0.6352], ["Sr", 0.5061, 0.2788, 0.4668], ["O", 0.8715, 0.6742, 0.8777], ["Sr", 0.0959, 0.1861, 0.4779], ["Sr", 0.047, 0.4305, 0.5494], ["O", 0.7567, 0.0103, 0.9549], ["O", 0.7228, 0.5382, 0.9581], ["Sr", 0.5395, 0.3958, 0.654], ["O", 0.9241, 0.2524, 0.6008], ["O", 0.9956, 0.4576, 0.4385], ["Sr", 0.4236, 0.6287, 0.827], ["Sr", 0.5122, 0.5735, 0.7398], ["O", 0.0311, 0.5204, 0.7509], ["Sr", 0.0287, 0.2229, 0.6654], ["Hf", 0.5455, 0.9737, 0.5414], ["Sr", 0.3804, 0.2747, 0.5605], ["O", 0.1563, 0.6243, 0.5167], ["O", 0.5151, 0.2604, 0.9551], ["Sr", 0.0329, 0.2441, 0.852], ["O", 0.8728, 0.3741, 0.9876], ["O", 0.1224, 0.6289, 0.9867], ["Sr", 0.3846, 0.8742, 0.7623], ["O", 0.526, 0.7107, 0.959], ["O", 0.0557, 0.7183, 0.685], ["Sr", 0.8798, 0.5901, 0.7082], ["O", 0.0078, 0.5077, 0.6152], ["O", 0.2559, 0.0499, 0.9583], ["O", 0.9721, 0.9716, 0.4358], ["O", 0.2939, 0.2626, 0.4343], ["Sr", 0.2986, 0.0825, 0.6591], ["O", 0.7111, 0.9946, 0.5203], ["O", 0.6202, 0.1179, 0.4008], ["O", 0.4571, 0.495, 0.4392], ["Sr", 0.1877, 0.2877, 0.936], ["Sr", 0.6733, 0.8618, 0.7317], ["Sr", 0.965, 0.8513, 0.8513], ["Sr", 0.7609, 0.6647, 0.81], ["Sr", 0.0529, 0.7323, 0.6173], ["O", 0.5507, 0.9701, 0.5977], ["Sr", 0.7707, 0.2132, 0.5491], ["O", 0.2242, 0.3312, 0.5152], ["O", 0.3421, 0.603, 0.8892], ["Sr", 0.828, 0.4759, 0.8974], ["Sr", 0.293, 0.7202, 0.6844], ["Sr", 0.2291, 0.4862, 0.4671], ["Sr", 0.343, 0.2537, 0.8239], ["Hf", 0.6259, 0.4847, 0.5654], ["O", 0.5096, 0.9419, 0.4346], ["O", 0.6073, 0.3608, 0.5205], ["O", 0.0418, 0.4089, 0.8978], ["O", 0.4418, 0.8463, 0.5175], ["Sr", 0.447, 0.101, 0.9111], ["O", 0.2159, 0.2156, 0.7091], ["O", 0.1518, 0.8357, 0.8934], ["O", 0.1286, 0.6236, 0.4063], ["Sr", 0.7303, 0.7814, 0.9277], ["O", 0.9708, 0.1223, 0.7286], ["O", 0.2586, 0.6824, 0.6162], ["Sr", 0.497, 0.4982, 0.9275]]}, "definitions": "The barrier for holes is the channel's valence edge less the insulator's, and that for electrons is the insulator's conduction edge less the channel's. By our own rule, the glass's valence edge passes over one filled level for every 20 anions, which in oxides usually puts it 0.2 to 0.7 eV under the highest, and with nitrogen can put it further. Its conduction edge passes over up to as many empty levels that are spread over fewer than ten atoms.", "run_times": ["r²SCAN and HSE06 on the channel's crystal in our DFT code (8 atoms): 26 s on 16 vCPUs (Intel Xeon).", "melt, quench and vibrations of the glass with PET-MAD, 6 runs (101 atoms): 1,676 to 2,300 s each on 4 vCPUs (AMD EPYC).", "r²SCAN relaxation of the glass in our DFT code, 6 runs (101 atoms): 177 to 841 s each on 16 vCPUs (AMD EPYC, Intel Xeon).", "levels of the glass in our DFT code, once with HSE06 and twice with dielectric-dependent PBE0, 6 runs (101 atoms): 343 to 784 s each on 16 vCPUs (AMD EPYC).", "melt and quench of the insulator on the channel with PET-MAD, 10 runs (213 atoms): 531 to 1,423 s each on 16 vCPUs (AMD EPYC, Intel Xeon).", "r²SCAN relaxation of the stack in our DFT code, 10 runs (213 atoms): 207 to 408 s each on 16 vCPUs (AMD EPYC, Intel Xeon)."]}